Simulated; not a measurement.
{"formula": "Sr2CoO4", "space_group": "Cmce", "property": "magnetic ordering temperature, exchange couplings and magnons", "method": {"name": "r²SCAN+U (U = 2.3 eV on Co) fit to collinear orders' energies, with a classical Monte Carlo", "program": "The DFT code and UppASD 6.0.2", "known_error": "On oxides and fluorides with a U it was mostly too low, and came within a quarter of the measured ordering temperature for 7 of 9 in our first test but only 1 of 11 in a second, where it gave 0.1 to 2 times the measured one, and it was far too high for a ferromagnetic iodide."}, "notes": ["These values belong to the calculated collinear order, which may well not be the real one, and another order would have others.", "The couplings are from the energies of collinear orders, with the relaxed crystal held. 13 runs were made, in cells of up to 56 atoms. The k-meshes have 32 to 75 points.", "The model leaves out anisotropy, which can hold a collinear order against a small gain.", "The Curie–Weiss temperature is much rougher than an ordering temperature, and can have the wrong sign where couplings compete.", "A coupling's neighbours are the number of such pairs that an atom of its first site has, on average.", "With the same couplings, quantum spins S would have mean-field and Curie–Weiss temperatures (S + 1)/S times as large as these classical ones.", "With a U the couplings and magnons may still be too strong. Classical spins order too low, which can hide that in the temperature.", "The remaining notes are on the crystal's structure and ground state.", "In our tests on oxides, the gap in r²SCAN with a U missed measured ones by 0.5 eV on average, and was about as often too wide as too narrow.", "r²SCAN+U can choose the wrong magnetic order, or give one to a crystal that really has none."], "caution": "Some of these results are doubtful; see the notes after them.", "values": {"curie_temperature_K": null, "mean_field_temperature_K": null, "curie_weiss_temperature_K": 288, "model_keeps_the_order": false, "magnon_bandwidth_meV": null, "mean_spins_with_what_they_induce_μB": {"Co": 3.0}, "chief_couplings": [{"pair": "Co–Co", "distance_Å": 3.83, "neighbours": 4, "J_meV": 28.1}, {"pair": "Co–Co", "distance_Å": 5.42, "neighbours": 4, "J_meV": 1.0}, {"pair": "Co–Co", "distance_Å": 7.66, "neighbours": 2, "J_meV": -21.1}]}, "structure": {"cell": {"a": 12.538, "b": 5.415, "c": 5.415}, "sites": [["Sr", "8d", 0.3552, 0, 0], ["Co", "4a", 0, 0, 0], ["O", "8d", 0.1585, 0, 0], ["O", "8f", 0, 0.2301, 0.2301]], "relaxed_in": "r²SCAN+U (U = 2.3 eV on Co)", "starting_structure": "a calculated one from the Materials Project"}, "ground_state": {"method": "r²SCAN+U", "program": "dft", "energy_above_hull_meV_per_atom": 0, "magnetic_order": "ferromagnetic", "kind_of_order_is_decided_in_this_method": false}, "notes_on_the_results": {"notes": ["They are fitted to E = −Σ J e·e over pairs of unit vectors, so a positive J favours parallel spins. There are 6 couplings, out to 7.7 Å, which take in those of longer bonds. Of the couplings, 2 are too small to tell from none, and taken as none. The fit has no separate term for one bond within that reach, at 7.66 Å, so its coupling is either missing or taken in by others. The fit misses the energies by 0.51 meV per spin, where those energies span 110 meV per spin.", "All of one atom's couplings add up to: Co +74.4 meV.", "Cooled in UppASD, the model ends in a spiral or canted state, 3.6 meV per spin below this order. That gain is 8.8% of the cooled state's energy. In that state the Co–Co pairs at 3.83 Å that are parallel in this order have a mean cosine of +0.70, and the Co–Co pairs at 7.66 Å that are parallel in this order have a mean cosine of −0.02.", "In a classical Monte Carlo (UppASD) the cooled state orders at 20 K, against 316 K in mean field. Since that state isn't the collinear order that was calculated, neither of its temperatures is given as a value. In one direction its order has next to no stiffness, since its layers or chains are hardly coupled or since couplings cancel, and a lone layer or chain of such spins never quite orders. So the Monte Carlo's figure is only an estimate: the temperature at which the order spreads across the finite sample that was simulated, or across one of its layers. Whether and where the real crystal orders would depend on its anisotropy and on quantum fluctuations, which are left out.", "The remaining notes are on the crystal's structure and ground state.", "The crystal's relaxation began in space group C2/m with 28 atoms in the primitive cell, and ended within 0.03 Å of the higher symmetry of space group Cmce.", "The magnetic order is undecided, since the lowest states are too close to rank with confidence."]}, "run_times": {"this_property": ["r²SCAN+U single point, 13 runs (spin-polarised): from 11 s (28 atoms, 75 k-points) to 1.9 min (56 atoms, 36 k-points) on 16 vCPUs, summing to 10 min.", "UppASD, classical Heisenberg Monte Carlo temperature scan with the model's ground state (4 spins and 20 couplings per cell, supercells of some thousands of spins): 94 s on 16 vCPUs (Intel Xeon).", "Together these used 3.1 vCPU-hours."]}}